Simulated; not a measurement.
{"material": "AlN with Mg on 25% of the cation sites and Zr on 25% of the cation sites, with the dopants in quasi-random arrangement 2, stress-free", "series": ["AlN with 12 Mg on cation sites and 12 Zr on cation sites, in a cell of 48 formula units, stress-free: the dopants' arrangement changes", "AlN with n Mg on cation sites and n Zr on cation sites, in a cell of 48 formula units, with the dopants in quasi-random arrangement 2, stress-free: the number n changes"], "method": "Plane-wave PAW DFT in our DFT code, with static nuclei, in a neutral periodic cell of 48 formula units, Al24Mg12Zr12N48. Structures were searched with the learned potential PET-MAD, which also proposed the steps, and relaxed on r²SCAN+rVV10's forces at the k-point (¼, ¼, ¼). Values in r²SCAN, PBEsol and LDA are each relaxed again in that functional, on its own lattice, and HSE06's are single points on the r²SCAN+rVV10 structures. Energies, gaps and charges are taken on four k-points that include Γ, after a search for lower electronic states, which also tries spin in the main method, and in the others if the gap is narrow. A gap is between the last filled and the first empty level there, a defect's included. The smooth cutoff is centred at 570 eV, or 510 eV in HSE06. The cell's size and c/a are free, and it keeps its hexagonal shape. The cations are in one fixed quasi-random arrangement. Coordinations are Hoppe's effective ones, with their weighted bond lengths. The dopants' and vacancies' sites aren't searched again in the reversed state, so it can differ in energy. Uniform reversal is a climbing elastic band on which the columns of atoms along c are held in step. The atoms are otherwise free. A barrier is its top over the starting state. That top wasn't tested for a second unstable direction, so a lower way may lie beside it. The polarisation is half the charge that a reversal moves along c, by Berry phases. Those phases, and the images' and the reversed state's energies, are at (¼, ¼, ¼). The steepest slope is the field along c at which the band's own path would run downhill throughout. Nothing is relaxed in a field, so it only estimates the intrinsic coercive field. Real films switch by nuclei and moving walls, at lower fields. The free path holds no atoms, and its barrier depends on the cell's size. It was searched with PET-MAD, on which its way between the saddles rests. The other methods have only the saddle that is highest in the main one.", "known_errors": ["The checks against measurements give mean differences, for r²SCAN+rVV10 unless another method is named. Our marks were set beforehand. A value's is in brackets, and changes between compositions or stresses have to be within 50% of their size, with 80% going the right way.", "The polarisation, against the remanent one of AlScN, AlBN, AlYN, AlGdN, GaScN and ZnMgO films: 7% off on 15 values (mark 10%); the changes are 37% off; 6 of 6 go the right way. This met our marks.", "The steepest slope of a uniform reversal's energy against its polarisation, in stress-free cells, against alloy films' coercive fields: 4.0 times as large on 9 values (mark 50%). This missed our marks. In clamped AlScN it's 6 times. Films switch by nuclei and moving walls.", "That slope's relative changes, against those of coercive fields: the changes are 39% off; 12 of 14 go the right way. This met our marks.", "Barriers have no measured values. Other dopants weren't checked, nor the effects of vacancies.", "VASP's r²SCAN+rVV10 differs by 1% on 6 barriers (of 228 meV per formula unit on average).", "In undoped crystals, on 24 barriers (of 409 meV per formula unit on average), the differences from the RPA are 3% for r²SCAN+rVV10, 4% for r²SCAN, 8% for PBEsol, 4% for LDA and 2% for HSE06.", "The free path is searched twice, the second time harder, and the lower sound one is kept. ", "Our DFT code warns that the Berry phases' mesh is coarse, but 2×2×4 k-points changed 7 polarisations by 0.2% at most.", "Another quasi-random arrangement of the dopants changed 12 uniform barriers by 4% on average, and 19 meV per formula unit at most."], "starting_state": {"r²SCAN+rVV10": {"a_A": 3.338, "c_A": 4.977, "c_over_a": 1.491, "mean_u": 0.4049, "least_and_most_buckling_of_a_column_A": [0.26, 0.64], "volume_per_cation_site_A3": 24.01, "by_element": {"Zr": {"coordination": 4.0, "bond_A": 2.072, "bader_charge_e": 2.29}, "Al": {"coordination": 3.9, "bond_A": 1.909, "bader_charge_e": 2.49}, "Mg": {"coordination": 3.9, "bond_A": 2.081, "bader_charge_e": 1.7}, "N": {"coordination": 3.7, "bond_A": 1.975, "bader_charge_e": -2.24}}}, "gap_eV": {"r²SCAN+rVV10": 1.94, "HSE06": 2.69}}, "uniform_reversal": {"by the layered hexagonal structure": {"motion": "Each buckled layer flattens, and buckles the other way.", "barrier_meV_per_formula_unit": {"r²SCAN+rVV10": 45.8, "r²SCAN": 53.3, "PBEsol": 24.0, "LDA": 19.9, "HSE06": 43.0}, "polarisation_uC_per_cm2": {"r²SCAN+rVV10": 93.6, "r²SCAN": 95.7, "PBEsol": 87.6, "LDA": 85.3}, "steepest_slope_as_a_field_there_and_back_MV_per_cm": {"r²SCAN+rVV10": [8.0, 6.4], "r²SCAN": [8.8, 7.2], "PBEsol": [5.2, 3.5], "LDA": [4.8, 2.8]}, "reversed_state's_energy_meV_per_formula_unit": {"r²SCAN+rVV10": -3.3, "r²SCAN": -2.7, "PBEsol": -4.6, "LDA": -5.5}, "r²SCAN+rVV10": {"anions'_mean_travel_against_the_cations_A": 0.931, "effective_charge_of_an_anion_over_that_travel_e": -3.01, "images": {"charge_switched_uC_per_cm2": [0.0, 7.2, 16.1, 27.0, 42.3, 63.0, 88.6, 120.2, 141.5, 157.7, 169.9, 179.5, 187.3], "energy_meV_per_formula_unit": [0.0, 3.5, 13.1, 26.1, 39.3, 45.4, 40.9, 35.7, 29.7, 19.4, 8.3, -0.2, -3.3], "largest_force_left_eV_per_A": 0.05}}, "top": {"r²SCAN+rVV10": {"a_A": 3.46, "c_A": 4.468, "c_over_a": 1.291, "mean_u": 0.4695, "least_and_most_buckling_of_a_column_A": [0.05, 0.18], "volume_per_cation_site_A3": 23.15, "by_element": {"Zr": {"coordination": 4.6, "bond_A": 2.104, "bader_charge_e": 2.3}, "Al": {"coordination": 4.1, "bond_A": 1.948, "bader_charge_e": 2.5}, "Mg": {"coordination": 4.5, "bond_A": 2.116, "bader_charge_e": 1.7}, "N": {"coordination": 4.1, "bond_A": 2.017, "bader_charge_e": -2.25}}}, "gap_eV": {"r²SCAN+rVV10": 1.35, "HSE06": 2.08}}}}, "lowest_free_path_found": {"search": "PET-MAD relaxed 10 paths, towards 1 reversed state. The one that was kept, by its r²SCAN+rVV10 top, began as the route by the layered hexagonal structure, taken as a moving front. It has 9 high summits in PET-MAD, of which r²SCAN+rVV10 refined 1.", "barrier_meV_per_formula_unit": {"r²SCAN+rVV10": 28.3, "r²SCAN": 34.7, "HSE06": 25.3}, "r²SCAN+rVV10": {"barrier_eV_per_cell": 1.36, "barrier_over_the_lowest_uniform_one": 0.62, "columns_at_the_top": {"under a fifth of the way": 0, "on their way": 24, "over four fifths of the way": 0}}, "top": {"r²SCAN+rVV10": {"a_A": 3.456, "c_A": 4.491, "c_over_a": 1.3, "mean_u": 0.5088, "least_and_most_buckling_of_a_column_A": [-0.25, 0.3], "volume_per_cation_site_A3": 23.23, "by_element": {"Zr": {"coordination": 4.7, "bond_A": 2.113, "bader_charge_e": 2.31}, "Al": {"coordination": 4.1, "bond_A": 1.941, "bader_charge_e": 2.5}, "Mg": {"coordination": 4.5, "bond_A": 2.126, "bader_charge_e": 1.7}, "N": {"coordination": 4.1, "bond_A": 2.013, "bader_charge_e": -2.25}}}, "gap_eV": {"r²SCAN+rVV10": 1.51, "HSE06": 2.24}}}, "changes": {"from": "AlN with Mg on 25% of the cation sites and Zr on 25% of the cation sites, stress-free", "the barrier to uniform reversal by the layered hexagonal structure, in meV per formula unit": {"r²SCAN+rVV10": -0.7, "r²SCAN": -1.2, "PBEsol": 0.7, "LDA": 1.0, "HSE06": -0.5, "methods_agree_on_the_sign": "too close to tell"}, "the barrier on the lowest free path found, in meV per formula unit": {"r²SCAN+rVV10": -10.0, "r²SCAN": -11.4, "HSE06": -10.1, "methods_agree_on_the_sign": "yes among these, but there is no value in PBEsol and LDA", "note": "The other case's record lists a doubt on this."}, "the polarisation that reverses by the layered hexagonal structure, in μC/cm²": {"r²SCAN+rVV10": -5.6, "r²SCAN": -4.7, "PBEsol": -7.7, "LDA": -8.9, "methods_agree_on_the_sign": "yes"}}, "r²SCAN+rVV10_structure_at_the_top_by_the_layered_hexagonal_structure": {"cell_A": [[10.379, 0.0, 0.0], [0.0, 11.984, 0.0], [0.0, 0.0, 8.936]], "fractional_positions": {"Zr": "0.0076 0.0015 0.9891; 0.0057 0.4977 0.9566; 0.0173 0.6713 0.2243; 0.3369 0.9973 0.9810; 0.4884 0.2523 0.9747; 0.4872 0.4311 0.2312; 0.6694 0.1668 0.2393; 0.8406 0.4120 0.2333; 0.6663 0.1703 0.7238; 0.8314 0.7452 0.4702; 0.6592 0.6584 0.7388; 0.8355 0.9198 0.7248", "Al": "0.1614 0.2536 0.9868; 0.0123 0.1676 0.2475; 0.1663 0.4145 0.2479; 0.0070 0.0015 0.4866; 0.1696 0.2554 0.4863; 0.1734 0.4111 0.7215; 0.1692 0.7548 0.9646; 0.1742 0.9191 0.2614; 0.0043 0.4981 0.5003; 0.1741 0.7486 0.5040; 0.1736 0.9189 0.7106; 0.4889 0.2612 0.4907; 0.3207 0.1689 0.7170; 0.4886 0.4213 0.7387; 0.3298 0.6691 0.2237; 0.3217 0.5088 0.4930; 0.3288 0.6660 0.7486; 0.6656 0.9932 0.9961; 0.8450 0.2439 0.9722; 0.8457 0.2510 0.4979; 0.8319 0.4101 0.7352; 0.8312 0.7501 0.9941; 0.6600 0.6611 0.2338; 0.6655 0.4894 0.4924", "Mg": "0.0143 0.1696 0.7233; 0.0058 0.6724 0.7290; 0.3221 0.1662 0.2511; 0.3407 0.0026 0.4858; 0.3207 0.5050 0.9748; 0.4976 0.7477 0.9897; 0.4949 0.9040 0.2475; 0.4872 0.7408 0.4788; 0.4934 0.9104 0.7148; 0.6599 0.9928 0.4726; 0.6698 0.4945 0.9785; 0.8386 0.9223 0.2408", "N": "0.0186 0.0068 0.2271; 0.1564 0.2607 0.2248; 0.0033 0.1682 0.4682; 0.1622 0.4195 0.4764; 0.0116 0.9979 0.7151; 0.1753 0.2590 0.7094; 0.0053 0.1738 0.9712; 0.1642 0.4063 0.9566; 0.0124 0.4958 0.2149; 0.1773 0.7648 0.2111; 0.0100 0.6583 0.4692; 0.1569 0.9082 0.4789; 0.9969 0.4915 0.7175; 0.1776 0.7557 0.7199; 0.0001 0.6792 0.9724; 0.1656 0.9083 0.9540; 0.3211 0.9981 0.2162; 0.4958 0.2580 0.2162; 0.3340 0.1842 0.4792; 0.4935 0.4216 0.4734; 0.3199 0.0115 0.7214; 0.4867 0.2583 0.7214; 0.3153 0.1746 0.9569; 0.4926 0.4209 0.9654; 0.3108 0.5053 0.2235; 0.4991 0.7241 0.2193; 0.3126 0.6596 0.4598; 0.4997 0.9078 0.4757; 0.3285 0.5018 0.7131; 0.4890 0.7310 0.7222; 0.3156 0.6708 0.9724; 0.5113 0.9220 0.9644; 0.6679 0.0027 0.2152; 0.8505 0.2404 0.2149; 0.6669 0.1918 0.4736; 0.8405 0.4136 0.4740; 0.6679 0.0054 0.7203; 0.8408 0.2551 0.7188; 0.6775 0.1661 0.9691; 0.8382 0.4017 0.9649; 0.6718 0.5008 0.2231; 0.8293 0.7429 0.2232; 0.6707 0.6448 0.4665; 0.8472 0.9211 0.4735; 0.6643 0.4779 0.7134; 0.8308 0.7489 0.7122; 0.6844 0.6644 0.9708; 0.8295 0.9116 0.9719"}}, "notes_on_the_results": {"doubts": ["In PBEsol and LDA no saddle was found near the free path's top, so it has no value there."]}, "run_times": ["one route's r²SCAN+rVV10 relaxations and elastic bands in our DFT code, with starts and steps from PET-MAD (96 atoms): 736 s on 8 vCPUs (AMD EPYC 9755).", "a search for paths with PET-MAD, and its r²SCAN+rVV10 saddles in our DFT code, 2 runs (96 atoms): 2,769 to 6,727 s each on 16 vCPUs (Intel Xeon 6975P-C, Intel Xeon Platinum 8375C).", "r²SCAN+rVV10 single points in our DFT code, with a search for lower electronic states and Bader charges (96 atoms): 904 s on 8 vCPUs (AMD EPYC 9755).", "the phases, bands and saddle relaxed again in r²SCAN, in our DFT code, with steps from PET-MAD (96 atoms): 543 s on 8 vCPUs (AMD EPYC 9755).", "r²SCAN single points in our DFT code, with a search for lower electronic states (96 atoms): 337 s on 8 vCPUs (AMD EPYC 9755).", "the phases, bands and saddle relaxed again in PBEsol, in our DFT code, with steps from PET-MAD (96 atoms): 656 s on 8 vCPUs (AMD EPYC 9755).", "PBEsol single points in our DFT code, with a search for lower electronic states (96 atoms): 74 s on 8 vCPUs (AMD EPYC 9755).", "the phases, bands and saddle relaxed again in LDA, in our DFT code, with steps from PET-MAD (96 atoms): 666 s on 8 vCPUs (Intel Xeon 6975P-C).", "LDA single points in our DFT code, with a search for lower electronic states (96 atoms): 60 s on 8 vCPUs (AMD EPYC 9755).", "HSE06 single points in our DFT code, with a search for lower electronic states (96 atoms): 71 s on one H100.", "r²SCAN+rVV10 single points in our DFT code, with a search for lower electronic states and Berry phases (96 atoms): 468 s on 8 vCPUs (AMD EPYC 9755).", "r²SCAN single points in our DFT code, with a search for lower electronic states and Berry phases (96 atoms): 497 s on 8 vCPUs (AMD EPYC 9755).", "PBEsol single points in our DFT code, with a search for lower electronic states and Berry phases (96 atoms): 160 s on 8 vCPUs (AMD EPYC 9755).", "LDA single points in our DFT code, with a search for lower electronic states and Berry phases (96 atoms): 130 s on 8 vCPUs (AMD EPYC 9755)."]}